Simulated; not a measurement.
{"property": "core-level binding energies and their shifts (XPS)", "surface": "α-cristobalite SiO₂(101) with 4.9 single silanols per nm²", "species": "What this step leaves on the surface.", "step": "Co-reactant's ligand exchange, on α-cristobalite SiO₂(101) with 4.9 single silanols per nm²: first WF₆ binds at O–H and loses F as HF; and in this step N₂H₄ replaces the grafted group's F with NHNH₂, releasing HF", "equation": "O–WF₅* + N₂H₄ → O–WF₄(NHNH₂)* + HF", "notation": "A star marks what is bound to the surface. The atoms before a grafted atom count the surface's hydrogens that its ligands have taken, and it may be bonded to more.", "molecules": ["WF₆, tungsten hexafluoride", "N₂H₄, hydrazine", "HF, hydrogen fluoride"], "structure_from": "r²SCAN+rVV10 in our DFT code relaxed it, after a search with a learned potential. In that functional the step's energy is -0.28 eV, where a negative one is downhill. That doesn't show that the step occurs, and the product may have lower forms.", "series": ["Core levels after a step on several surfaces: first WF₆ binds at X–H and loses F as HF; and in this step N₂H₄ replaces the grafted group's F with NHNH₂, releasing HF, changing the surface", "Core levels after a step on α-cristobalite SiO₂(101) with 4.9 single silanols per nm²: first MF₆ binds at O–H and loses F as HF; and in this step N₂H₄ replaces the grafted group's F with NHNH₂, releasing HF, changing the central atom M", "Core levels after a step on α-cristobalite SiO₂(101) with 4.9 single silanols per nm²: first WF₆ binds at O–H and loses F as HF; and in this step HY replaces the grafted group's F with Y, releasing HF, changing the molecule HY"], "slab": "The slab was cut from the bulk crystal, with two sheets of tetrahedra. Its lowest layers are held at the bulk's places, and their cut bonds are capped with H. Its top was annealed with the learned potential PET-MAD-S 1.6, and r²SCAN+rVV10 then chose among several forms. Here its cell has 64 O, 32 Si, 18 H, W, 4 F and 2 N in all, on 1.63 nm², which makes 0.61 of the added species per nm².", "definition": "A binding energy is the energy that takes one electron out of that atom's core shell, with the other electrons relaxed and the nuclei held, as in the main line of an X-ray photoelectron spectrum (XPS). It counts from the clean face's vacuum level, with the substrate's own lines held where they are on the clean face, as spectra are aligned in practice. A measured spectrum counts from the sample's Fermi level, and so lies several eV lower, so it's the distances between the lines here, the substrate's included, that compare with one. A shift is this line less the other, so that a positive one is a higher binding energy. Its initial-state part is the change in the depth of the shell's Kohn–Sham level without a hole, and its final-state part is the rest, which is negative where the hole is better screened. Satellites, multiplets and vibrations are left out.", "method": "Plane-wave PAW DFT in VASP 6.6.1, in r²SCAN, HSE06 and PBEsol, all on that one structure, with a cutoff of 450 eV, real-space projectors, Gaussian smearing of 0.05 eV, the Γ point, and the Coulomb kernel cut off across the vacuum. The PAW files are O, Si_GW, H, W_sv_GW, F and N_GW. Each energy is the difference of two self-consistent total energies, with and without the hole (ΔSCF). The hole is spherical and has no spin, and the rest of the core is frozen. The runs have no spin. The electron leaves the slab. Our own classical correction turns the thin slab, with a hole in every cell, into a thick solid with one hole. It treats the hole as a charge in a layered dielectric (after Komsa and Pasquarello, Phys. Rev. Lett. 110, 095505, 2013), whose permittivity is the slab's own answer to a field in r²SCAN. With a hole the bands' fillings are held, with few or no empty bands, so VASP's warnings of too few bands and of their order are expected. The energy is minimised until a step gains under 3 meV, or for at most 16 steps (twice, if those still gain over 30), in PBEsol from the ground state's orbitals, and then in each other functional from the last one's. That aims at the state which grows out of the ground state, though where the hole pulls an empty level down, electrons can drift into it. Charges are Bader's, from critic2, and count the hole's own. They're only a rough guide to a shift, since a hole makes its atom's basin swell, and the border between two atoms of one element moves easily. So a species' gain of Bader electrons overstates what the hole draws from the slab, most of all where its atom is bonded to the surface. A bond here is a distance within about 0.4 Å of the sum of two covalent radii.", "scale": "The calculation gives only differences, so each functional is made to match one measured line of each element, which no shift depends on: W 4f7/2 at 31.4 eV from the Fermi level in tungsten (as given by the X-Ray Data Booklet), with HSE06 made to match r²SCAN on a smaller cell of it; F 1s at 694.31 eV in HF gas (as given by Beach, 1985); N 1s at 405.52 eV in NH3 gas (as given by Jana and Herbert, 2023); O 1s at 539.9 eV in H2O gas (as given by Ozaki et al., 2016); Si 2p3/2 at 107.1 eV in SiH4 gas (our estimate from the 107.3 eV that Ozaki et al., 2016 give for Si 2p, which we take for the doublet's centre).", "known_errors": "Our lab check was on OH, water and small molecules on oxides, half of them on TiO₂. r²SCAN missed 14 measured shifts between two lines of one element in one sample by 0.30 eV on average, or 11% of their mean size (HSE06 by 0.31 eV and PBEsol by 0.29 eV), and by 1.1 at most, and had the right sign in 14 of the 14 of 0.2 eV or more. It missed 4 distances between lines of unlike elements by 0.34 eV on average, or 0.16% (HSE06 by 0.26 eV and PBEsol by 0.53 eV), and by 0.5 at most. That met our own marks. It had no case like this one, with such a species on this sort of substrate, so these values' errors may be larger. A transition metal's own line in a compound is less sure: r²SCAN missed 6 measured shifts of Ti, Cr, Fe and Co between gases by 0.45 eV on average, or 18% (HSE06 by 0.30 eV). The scale of W is set in a metallic crystal, and carries over to other materials less well. On such scales r²SCAN's binding energies of gases were off from measurements by -0.1 to +0.1 eV for Sn, -1.2 to -0.3 eV for Ti, -1.1 to -0.3 eV for Cr, +0.3 to +0.4 eV for Fe and +0.2 to +0.9 eV for Co (at most 0.3%), and no other element was tested. A distance between such a line and another element's has that error too, and shifts between like compounds should be surer. On the molecules by which we chose the PAW files, r²SCAN's shifts differed on average from those of all-electron PySCF, whose whole core relaxes, by 0.07 eV for W (1%; 4 molecules; 0.03 eV in the final-state part alone), 0.03 eV for F (3%; 8 molecules; 0.01 eV in the final-state part alone), 0.04 eV for N (1%; 8 molecules; 0.02 eV in the final-state part alone), 0.03 eV for O (2%; 8 molecules; 0.05 eV in the final-state part alone) and 0.18 eV for Si (7%; 6 molecules; 0.11 eV in the final-state part alone). In tests on a few insulators and semiconductors, a line moved by 0.03 eV on average and 0.16 at most with the holes twice as far apart, at the same coverage (21 holes, in PBEsol); by 0.03 eV on average and 0.10 at most with a thicker slab (9 holes, in PBEsol); by 0.01 eV on average and 0.08 at most with a finer k-mesh (15 holes, in PBEsol); by 0.03 eV on average and 0.13 at most with a cutoff of 600 eV and exact projectors (9 holes, in r²SCAN). Between our thin slabs of one compound, the distance of the substrate's own lines from each other varies by up to about 0.4 eV (0.7 in SrTiO₃). No shift of a surface species from a free molecule was checked against measurements, and such a one also has the error of the face's vacuum level. The lines are for this coverage, and include the field of the species in the other cells. In three PBEsol tests outside metals, a quarter of the coverage moved a line by 0.14 to 0.37 eV, or 14 to 27% of the species' change to the vacuum level. A line also depends on its structure: bonds 0.02 Å shorter moved one molecule's Hf 4f by 0.22 eV.", "substrate": {"about": "Its own lines are of a hole on one atom near the clean slab's middle, which is only 4 Å under its outermost atoms, moved by their initial-state shifts to the mean of that element's atoms there.", "binding_energy_eV": {"Si 2p3/2": {"r²SCAN": 108.64, "HSE06": 108.69, "PBEsol": 108.4}, "O 1s": {"r²SCAN": 537.97, "HSE06": 537.95, "PBEsol": 537.94}}, "electronic_permittivity_in_the_slab's_middle_in_r²SCAN": 2.2, "change_of_the_vacuum_level_from_the_clean_face's_in_r²SCAN_eV": 0.13}, "lines": [{"line": "W 4f7/2", "atom": "W1", "which_is": "W in F4H3N2W, bonded to 4 F and 2 N, and to O of the surface", "atoms_like_it_with_itself": 1, "bond_lengths_ang": {"F": [1.86, 1.88, 1.91, 1.94], "N": [1.94, 2.17], "surface O": [1.86]}, "height_over_the_clean_face's_outermost_heavy_atom_ang": 1.8, "doubt": "Its energy was slow to settle, probably as electrons drifted into a level that the hole pulls down. So every functional's value may include some or all of that transfer, and a measured line may be split, or lie higher. The functionals differ by over 1 eV, which is far more than usual.", "binding_energy_eV": {"r²SCAN": 42.52, "HSE06": 42.97, "PBEsol": 41.95}, "shifts": [{"from": "free WF6's W bonded to 6 F", "eV": {"r²SCAN": -3.35, "HSE06": -3.47, "PBEsol": -3.23}, "initial-state_part_in_r²SCAN_eV": -1.87, "final-state_part_in_r²SCAN_eV": -1.48}], "in_r²SCAN": {"bader_charge_without_and_with_the_hole_e": [3.17, 2.97], "species'_gain_of_bader_electrons_with_the_hole": 0.34, "correction_for_the_hole's_images_already_included_eV": 2.2}}, {"line": "F 1s", "atom": "F2", "which_is": "F in F4H3N2W, bonded to W", "atoms_like_it_with_itself": 3, "bond_lengths_ang": {"W": [1.94]}, "hydrogen_bonds": ["accepted from O, 1.73 Å from the H"], "height_over_the_clean_face's_outermost_heavy_atom_ang": 1.3, "binding_energy_eV": {"r²SCAN": 690.9, "HSE06": 690.9, "PBEsol": 690.89}, "shifts": [{"from": "free WF6's F bonded to W", "eV": {"r²SCAN": -2.49, "HSE06": -2.55, "PBEsol": -2.45}, "initial-state_part_in_r²SCAN_eV": -1.71, "final-state_part_in_r²SCAN_eV": -0.78}], "in_r²SCAN": {"bader_charge_without_and_with_the_hole_e": [-0.67, 0.02], "species'_gain_of_bader_electrons_with_the_hole": 0.15, "range_of_the_like_atoms'_initial-state_shifts_from_this_one_eV": [-0.22, 0.01], "correction_for_the_hole's_images_already_included_eV": 2.2}}, {"line": "F 1s", "atom": "F3", "which_is": "F in F4H3N2W, bonded to W", "atoms_like_it_with_itself": 1, "bond_lengths_ang": {"W": [1.86]}, "height_over_the_clean_face's_outermost_heavy_atom_ang": 3.6, "doubt": "Its energy was slow to settle, probably as electrons drifted into a level that the hole pulls down. So every functional's value may include some or all of that transfer, and a measured line may be split, or lie higher. ", "binding_energy_eV": {"r²SCAN": 691.19, "HSE06": 691.23, "PBEsol": 691.14}, "shifts": [{"from": "free WF6's F bonded to W", "eV": {"r²SCAN": -2.2, "HSE06": -2.23, "PBEsol": -2.2}, "initial-state_part_in_r²SCAN_eV": -1.29, "final-state_part_in_r²SCAN_eV": -0.91}], "in_r²SCAN": {"bader_charge_without_and_with_the_hole_e": [-0.61, 0.05], "species'_gain_of_bader_electrons_with_the_hole": 0.22, "correction_for_the_hole's_images_already_included_eV": 2.32}}, {"line": "N 1s", "atom": "N4", "which_is": "N in F4H3N2W, bonded to H, N and W", "atoms_like_it_with_itself": 1, "bond_lengths_ang": {"H": [1.02], "N": [1.39], "W": [1.94]}, "hydrogen_bonds": ["donated to O, 2.09 Å from the H"], "height_over_the_clean_face's_outermost_heavy_atom_ang": 1.7, "binding_energy_eV": {"r²SCAN": 405.59, "HSE06": 405.76, "PBEsol": 405.57}, "shifts": [{"from": "free N2H4's N bonded to 2 H and N", "eV": {"r²SCAN": -0.37, "HSE06": -0.23, "PBEsol": -0.44}, "initial-state_part_in_r²SCAN_eV": 1.81, "final-state_part_in_r²SCAN_eV": -2.18}], "in_r²SCAN": {"bader_charge_without_and_with_the_hole_e": [-0.75, -0.81], "species'_gain_of_bader_electrons_with_the_hole": 0.18, "correction_for_the_hole's_images_already_included_eV": 2.22}}, {"line": "N 1s", "atom": "N5", "which_is": "N in F4H3N2W, bonded to 2 H, N and W", "atoms_like_it_with_itself": 1, "bond_lengths_ang": {"H": [1.01, 1.02], "N": [1.39], "W": [2.17]}, "height_over_the_clean_face's_outermost_heavy_atom_ang": 1.8, "binding_energy_eV": {"r²SCAN": 407.69, "HSE06": 407.81, "PBEsol": 407.61}, "shifts": [{"from": "free N2H4's N bonded to 2 H and N", "eV": {"r²SCAN": 1.73, "HSE06": 1.82, "PBEsol": 1.61}, "initial-state_part_in_r²SCAN_eV": 3.37, "final-state_part_in_r²SCAN_eV": -1.64}], "in_r²SCAN": {"bader_charge_without_and_with_the_hole_e": [-0.79, -1.0], "species'_gain_of_bader_electrons_with_the_hole": 0.14, "correction_for_the_hole's_images_already_included_eV": 2.23}}, {"line": "O 1s", "atom": "O6", "which_is": "surface O bonded to Si, and to W of the species", "atoms_like_it_with_itself": 1, "bond_lengths_ang": {"Si": [1.62], "species W": [1.86]}, "height_over_the_clean_face's_outermost_heavy_atom_ang": 0.0, "binding_energy_eV": {"r²SCAN": 537.81, "HSE06": 537.85, "PBEsol": 537.81}, "shifts": [{"from": "the substrate's own line", "eV": {"r²SCAN": -0.16, "HSE06": -0.1, "PBEsol": -0.13}, "initial-state_part_in_r²SCAN_eV": 0.56, "final-state_part_in_r²SCAN_eV": -0.72}], "in_r²SCAN": {"bader_charge_without_and_with_the_hole_e": [-1.34, -0.81], "correction_for_the_hole's_images_already_included_eV": 2.14}}], "agreement_of_the_functionals": {"shifts_whose_sign_they_agree_on": 6, "shifts_whose_sign_they_disagree_on": 0, "their_mean_span": "0.14 eV, or 8% of the shifts' mean size"}, "clean_face's_top_atoms'_binding_energies_in_r²SCAN_eV": ["O bonded to H and Si, 0.3 Å deep: 538.52", "O bonded to 2 Si, 1.3 Å deep: 538.13", "O bonded to 2 Si, 1.9 Å deep: 538.04", "O bonded to 2 Si, 2.9 Å deep: 537.98"], "structure": {"about": "In Å, with z along the outward normal. The atoms with lines are numbered, and the rest of the species and the slab's nearest atoms follow.", "cell_ang": [[12.857, 0.0, 0.0], [-2.052, 12.692, 0.0], [0.0, 0.0, 22.0]], "atoms": ["W1 0.00 0.00 0.00", "F2 -1.10 -1.51 -0.53", "F3 -0.25 -0.35 1.81", "N4 1.35 -1.40 -0.11", "N5 2.15 -0.28 0.03", "O6 0.26 0.52 -1.77", "F 0.46 1.74 0.56", "F -1.76 0.74 -0.09", "H 1.61 -2.11 -0.79", "H 2.66 0.03 -0.80", "H 2.70 -0.23 0.88", "Si 0.37 1.24 -3.22", "H -0.39 -2.69 -1.58", "H -2.89 0.05 -1.40", "O 0.32 -3.19 -2.02", "O 3.80 -2.64 -1.70", "O 1.62 2.25 -3.11", "O 0.57 0.10 -4.33", "O -1.00 2.03 -3.52", "O -3.58 0.14 -2.07", "H 3.86 -3.60 -1.61", "O 2.73 -1.11 -3.52", "H -3.24 3.01 -1.35", "Si 4.05 -1.99 -3.17", "O -2.67 -1.89 -3.61", "Si 0.17 -3.68 -3.56", "Si 1.55 -1.16 -4.63"]}, "run_times": ["the ground state of a slab in VASP, in PBEsol and then r²SCAN and then HSE06, with its answer to a field (121 atoms): 1,751 s on 16 vCPUs (AMD EPYC).", "a core hole of a slab in VASP, in PBEsol and then r²SCAN and then HSE06, 6 runs (121 atoms): 926 to 1,085 s each on 16 vCPUs (AMD EPYC, Intel Xeon)."]}